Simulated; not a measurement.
{"formula": "C13H13N5O", "space_group": "P-1", "property": "Bader charges", "method": {"name": "r²SCAN+rVV10, with Bader's analysis of the density", "program": "our DFT code", "known_error": "In our tests on over 100 crystals, our DFT code's and VASP's mean charges of an element differed by 0.01 e in the median, and by about 0.3 e at most, in perchlorates, where our DFT code's match a calculation with all the electrons."}, "notes": ["Sites are numbered by element in the order of the structure's list, and are given only where an element's atoms differ by 0.05 e or more.", "A Bader charge is not an oxidation state: in a salt it's usually smaller, and in an alloy it also counts how the atoms share the space.", "Our own script averages the atoms' charges, and gives any maximum of the density on a bond between two like atoms of a non-metal or metalloid to those atoms.", "The remaining notes are on the crystal's structure and ground state.", "In a crystal of molecules, the gap in r²SCAN+rVV10 was typically 35 to 45% narrower than by G₀W₀ in our tests."], "structure": {"cell": {"a": 7.228, "b": 7.939, "c": 9.927, "alpha": 78.41, "beta": 85.08, "gamma": 82.68}, "sites": [["C", "2i", 0.0196, 0.2226, 0.3635], ["C", "2i", 0.1053, 0.0114, 0.6848], ["C", "2i", 0.1437, 0.7488, 0.5514], ["C", "2i", 0.1752, 0.7933, 0.0541], ["C", "2i", 0.224, 0.5315, 0.9006], ["C", "2i", 0.2513, 0.4972, 0.0413], ["C", "2i", 0.2585, 0.3982, 0.8266], ["C", "2i", 0.2788, 0.861, 0.5449], ["C", "2i", 0.3071, 0.3279, 0.1095], ["C", "2i", 0.3288, 0.2885, 0.2624], ["C", "2i", 0.3232, 0.2318, 0.8914], ["C", "2i", 0.3445, 0.1983, 0.0326], ["C", "2i", 0.3602, 0.6785, 0.4071], ["H", "2i", 0.0368, 0.8074, 0.0136], ["H", "2i", 0.0839, 0.1204, 0.7372], ["H", "2i", 0.1427, 0.4289, 0.3917], ["H", "2i", 0.1738, 0.8717, 0.1325], ["H", "2i", 0.1744, 0.6607, 0.8492], ["H", "2i", 0.2328, 0.426, 0.7177], ["H", "2i", 0.278, 0.8344, 0.9703], ["H", "2i", 0.3533, 0.1281, 0.8337], ["H", "2i", 0.383, 0.1524, 0.2923], ["H", "2i", 0.3883, 0.068, 0.0859], ["H", "2i", 0.4304, 0.3659, 0.2881], ["H", "2i", 0.4415, 0.6199, 0.3289], ["H", "2i", 0.4606, 0.1286, 0.5769], ["O", "2i", 0.227, 0.6193, 0.1206], ["N", "2i", 0.0348, 0.0859, 0.2993], ["N", "2i", 0.1576, 0.3232, 0.3457], ["N", "2i", 0.1973, 0.6345, 0.4637], ["N", "2i", 0.2683, 0.9935, 0.6118], ["N", "2i", 0.4176, 0.8126, 0.4533]], "relaxed_in": "r²SCAN+rVV10", "starting_structure": "a measured one from the Crystallography Open Database"}, "values": {"mean_charges_e": {"C": 0.47, "H": 0.13, "O": -1.16, "N": -1.31}, "charges_of_unlike_sites_e": {"C1": 1.13, "C2": 1.17, "C3": 0.47, "C4": 0.44, "C5": -0.03, "C6": 0.53, "C7": -0.05, "C8": 1.01, "C9": 0.01, "C10": 0.4, "C11": -0.05, "C12": -0.04, "C13": 1.08, "H1": 0.05, "H2": 0.07, "H3": 0.5, "H4": 0.06, "H5": 0.06, "H6": 0.05, "H7": 0.03, "H8": 0.03, "H9": 0.05, "H10": 0.04, "H11": 0.04, "H12": 0.13, "H13": 0.54, "N1": -1.29, "N2": -1.3, "N3": -1.26, "N4": -1.34, "N5": -1.37}, "mean_basin_volumes_Å3": {"C": 8.7, "H": 5.6, "O": 13.6, "N": 15.2}}, "ground_state": {"method": "r²SCAN+rVV10", "program": "our DFT code", "energy_above_hull_meV_per_atom": 190, "magnetic_order": "none"}, "run_times": {"this_property": ["Our DFT code, r²SCAN+rVV10 single point with Bader charges (64 atoms, 75 k-points): 22 s on 16 vCPUs (AMD EPYC)."]}}